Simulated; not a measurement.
{"formula": "LaB2O4F", "space_group": "Pbca", "property": "electronic permittivity and Born charges", "method": {"name": "HSE06 perturbation theory, with the ions held, on the structure from r²SCAN", "program": "dft", "known_error": "In our tests of HSE06 on 19 crystals without moments, the electronic permittivity was typically 2% from the measured one, and at worst 35% too low."}, "notes": ["The indices and the reflectance, at normal incidence, hold well below the gap and above the vibrations, and the polarisability is by Clausius and Mossotti's relation. A single permittivity is a mean over directions, and the single index and the reflectance follow from the mean electronic permittivity. The principal indices are listed lowest first, and the birefringence is their spread.", "Tensors have x along a and y in the plane of a and b, and a Born tensor is that of the atom at its site's listed position, with a row for each direction of the field. An element's sites are numbered in the structure's order.", "The structure's stability wasn't tested in HSE06.", "The remaining notes are on the crystal's structure and ground state.", "The gap in r²SCAN is typically 20 to 30% too narrow, by our tests."], "values": {"electronic_permittivity": 2.83, "refractive_index": 1.68, "principal_refractive_indices": [1.61, 1.715, 1.719], "birefringence": 0.109, "reflectance_below_the_gap": 0.065, "electronic_polarisability_Å3_per_formula_unit": 8.65, "electronic_permittivity_tensor": [[2.59, 0, 0], [0, 2.94, 0], [0, 0, 2.96]], "born_charges_e": [{"site": "La", "mean": 4.12, "tensor": [[4.09, -0.03, -0.06], [0.1, 4.33, 0.03], [-0.15, 0.13, 3.94]]}, {"site": "B1", "mean": 2.34, "tensor": [[1.43, 0.32, -0.82], [0.22, 2.79, 0.25], [-0.82, -0.08, 2.79]]}, {"site": "B2", "mean": 2.24, "tensor": [[1.02, -0.49, -0.17], [-0.6, 2.57, 0.16], [-0.14, -0.24, 3.14]]}, {"site": "O1", "mean": -1.95, "tensor": [[-2.07, -0.13, 0.54], [-0.04, -1.61, 0.3], [0.41, 0.45, -2.17]]}, {"site": "O2", "mean": -1.72, "tensor": [[-0.8, 0.4, 0.24], [0.5, -2.24, -0.53], [0.31, -0.54, -2.13]]}, {"site": "O3", "mean": -1.72, "tensor": [[-0.82, 0.4, 0.39], [0.42, -2.3, -0.63], [0.43, -0.75, -2.03]]}, {"site": "O4", "mean": -1.91, "tensor": [[-0.91, -0.03, 0.02], [0.01, -2.2, 0.31], [0, 0.41, -2.61]]}, {"site": "F", "mean": -1.4, "tensor": [[-1.94, -0.02, 0.05], [-0.03, -1.34, -0.02], [-0.09, -0.01, -0.93]]}]}, "structure": {"cell": {"a": 7.324, "b": 8.245, "c": 12.676}, "sites": [["La", "8c", 0.2479, 0.1134, 0.0234], ["B", "8c", 0.1543, 0.66, 0.3274], ["B", "8c", 0.2392, 0.5899, 0.7286], ["O", "8c", 0.0732, 0.6032, 0.4139], ["O", "8c", 0.1907, 0.6729, 0.8202], ["O", "8c", 0.2063, 0.5702, 0.2407], ["O", "8c", 0.2281, 0.6435, 0.6305], ["F", "8c", 0.0689, 0.1342, 0.4505]], "relaxed_in": "r²SCAN", "starting_structure": "a calculated one from the Materials Project"}, "ground_state": {"method": "r²SCAN", "program": "dft", "energy_above_hull_meV_per_atom": 17, "magnetic_order": "none"}, "run_times": {"this_property": ["HSE06 single point (64 atoms, 4 k-points): 29 s on 16 vCPUs (AMD EPYC).", "HSE06 DFPT permittivity and Born charges with their ground state (64 atoms, 4 k-points, further k-points of its own for the field's response): 2.0 min on 32 vCPUs (AMD EPYC).", "Together these used 73 vCPU-minutes."]}}